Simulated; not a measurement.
{"what": "the C 1s and Al 2p XPS lines at a defect", "defect": "a vacancy of Ti", "place": "4.1 Å inside the electrode from interface 1", "stack": "monoclinic HfO₂(001) between Ti₃AlC(001) electrodes", "series": ["XPS lines: A vacancy of Ti, in a stack of monoclinic HfO₂(001) between Ti₃AlC(001) electrodes, by its depth"], "model": "The clean cell has 276 atoms and an area of 132 Å², with sides of 11.5 and 11.6 Å. It repeats the electrode and the oxide with no vacuum, so it's a shorted capacitor with two interfaces, whose outer planes of metal are 18.8 Å apart. The electrode is 5 atomic planes of cubic antiperovskite Ti₃AlC(001), ending in its planes of Ti and Al, as a stand-in for TiAlC. It's strained by −1.7% and −3.0% in the plane, to fit the oxide, which has r²SCAN's lattice. The oxide has its exact formula, with no further oxygen for the electrode. From interface 1 to 2, its planes of 10 cations have 10, 20, 20, 20, 20, 20 and 10 O atoms before, between and after them. The learned potential PET-MAD annealed its faces from 2200 K, with springs that kept the electrode whole and the layers from mixing. r²SCAN took the lowest of 2 such stacks, tried 14 local disturbances on it (none of the last round lowered it by over 0.06 eV), and relaxed its atoms and period. It is one model, and a real interface has many structures.", "method": "XPS binding energies by ΔSCF in VASP 6.6.1, with plane waves to 420 eV and PAW potentials, in the meta-GGA r²SCAN, the meta-GGA LAK and the GGA PBEsol, each self-consistent. A binding energy is the total energy with one core electron taken from one atom, less the ground state's, with the atoms held. The valence electrons relax about the hole. The hole is spherical and has no spin, and the other core electrons are frozen, so there are no multiplets, spin–orbit splittings, satellites or widths. The structures were relaxed beforehand in our DFT code's r²SCAN. The runs have the one k-point (¼, ¼, 0), 0.2 eV of Gaussian smearing and no spin. The electron goes to the Fermi level, so the cell stays neutral. The hole's periodic images are removed by this study's own model of a Gaussian charge between grounded plates, with the oxide's calculated optical permittivity. The metal's electrons screen the hole, partly on its own atom, whose gain is counted in the bands within about 1 eV of the Fermi level. Holes are made only in the metal and within about 5.5 Å of it, since in so small a cell a further one and its images can pull the oxide's conduction band down to the Fermi level. The defect has the lowest form that a search found near its site, from starts that were built by rule or proposed by learned potentials. It's named as it was built, and its bonds show what it became. Only a few of the added and near atoms have a hole. Most near ones were picked for a bond to an added atom or for the largest change of their potential in our DFT code, so they aren't typical. The Fermi level sets its charge. Its own images are removed by that model too, with the static permittivity and a charge that is fitted to the far atoms' levels. The PAW files are Al_GW, C, Hf_sv_GW, O and Ti_sv. Where mixing didn't settle, a run went on by direct minimisation, and any error from FEXCP is that first try's.", "known_errors": "Against measurements, this study's HSE06 values (r²SCAN's at metals) were off on average by 0.32 eV (28.4%) in 55 shifts of atoms at interfaces or defects (with the right sign in 50 of the 51 of 0.3 eV or more), 0.33 eV (12.1%) in 16 shifts between layers (with the right sign in 16 of the 16 of 0.3 eV or more) and 0.42 eV (42% of a typical shift of 1 eV) in 38 lines counted from another element's or from a metal's Fermi level. Our marks are 25% with nine right signs in ten for each of the first two groups, and 0.5 eV for the third. By those, the first misses. Without GeO₂'s values, whose miss led us to change Ge's PAW file, the first group was 0.29 eV (26.6%) off, and the first misses. 49 more measured values have no calculated one. A measured peak's assignment to a bonding is itself often inferred, and some were measured on another shell, as Ga's and Ge's 3d. As a test of the frozen core, HSE06's shifts between gas molecules were set against all-electron ΔSCF in PySCF: C 1s was, on average over 6 shifts, 0.09 eV (2%) off, mostly too large; Al 2p was, on average over 2 shifts, 0.15 eV (12%) off. The oxide's binding energies include this model's interface dipole, and are probably too high: against 18 measurements, such stacks' barriers for electrons in our DFT code's HSE06 were 0.8 eV off on average (25%) with oxidised interfaces and 1.3 eV (42%) with stoichiometric ones, mostly too low. In r²SCAN, in two stacks on Ru, a 4 × 4 mesh of k-points lowered the metal's line by 0.12 to 0.13 eV, which can be most of a metal atom's shift, and six of the oxide's by up to 0.06 eV (6% of a shift of 1 eV). In four stacks, twice the area moved eight of the oxide's lines by −0.07 to +0.12 eV. It raised most those whose hole draws part of an electron into the oxide, as happens where the barrier is low. ", "notes": ["With spin, our DFT code's r²SCAN gives some of the clean stack's atoms moments of up to 0.7 μB, which these runs lack."], "conventions": "A shift is positive where the binding energy is higher, and counts from a layer's mean line in the clean stack: C 1s and Al 2p from that of the electrode. A mean line is that of the layer's regular inner atoms, with their mean initial state and the mean screening of up to three of them. In the oxide they are those 3 to 5.5 Å from the metal, which screens them more than it would a thick film, and so unevenly that this zero is uncertain by a few tenths of an eV. A shift's initial-state part is that of the core's Kohn–Sham level in the ground state, and its final-state part is the rest, which comes from how the hole is screened. Each binding energy is calculated as a difference from the same line in a gas, and put on an absolute scale by the measured C 1s at 290.91 eV in CH₄ (as given in Huang, J. Chem. Theory Comput., 20, 7990, 2024) and Al 2p at 79.33 eV in Al(C₅H₇O₂)₃ (as given in Schaaf, Lawrence Berkeley Laboratory preprint LBL-4176, 1975, on an old scale that is probably about 0.2 eV low). A shift uses no measured value. Bader charges are our DFT code's, in r²SCAN, without the hole. Atoms keep their numbers in the clean stack. A depth counts from the plane that divides two layers, which an interface's own atoms can lie on either side of. Added atoms follow the last. A change is an atom's binding energy with the defect, less its own in the clean stack. Places in Å count from the defect's centre, with z across the layers.", "mean_lines_of_the_clean_stack": [{"line": "Al 2p", "layer": "electrode", "inner_atoms": 8, "of_which_a_hole_counts_in_the_mean": 1, "shift_eV": "the zero", "Al 2p binding energy from the Fermi level, eV": {"r²SCAN": 72.07, "LAK": 72.11, "PBEsol": 72.38}, "standard_deviation_of_their_initial_state_shifts_in_PBEsol_eV": 0.1}, {"line": "C 1s", "layer": "electrode", "inner_atoms": 16, "of_which_a_hole_counts_in_the_mean": 1, "shift_eV": "the zero", "C 1s binding energy from the Fermi level, eV": {"r²SCAN": 281.98, "LAK": 282.0, "PBEsol": 282.34}, "standard_deviation_of_their_initial_state_shifts_in_PBEsol_eV": 0.04}], "the_same_atoms_in_the_clean_stack": [{"atom": "C73", "place": "2.0 Å into the electrode from the electrode's outer plane at interface 1", "bonds_angstrom": {"Ti79": 2.029, "Ti72": 2.029, "Ti71": 2.048, "Ti74": 2.057, "Ti50": 2.112, "Ti90": 2.166}, "bader_charge": -2.29, "C 1s shift, eV": {"r²SCAN": 0.03, "LAK": 0.03, "PBEsol": 0.03}, "parts_of_PBEsol's_shift_eV": {"initial_state": 0.04, "final_state": -0.01}, "C 1s binding energy from the Fermi level, eV": {"r²SCAN": 282.01, "LAK": 282.03, "PBEsol": 282.37}}, {"atom": "Al54", "place": "4.1 Å into the electrode from the electrode's outer plane at interface 2", "bonds_angstrom": {"Ti78": 2.818, "Ti31": 2.849, "Ti71": 2.877, "Ti38": 2.9, "Ti39": 2.949, "Ti37": 2.955, "Ti55": 2.957, "Ti48": 2.958, "Ti77": 2.974, "Ti50": 2.994, "Ti46": 3.011, "Ti79": 3.03}, "bader_charge": -1.25, "Al 2p shift, eV": {"r²SCAN": 0.12, "LAK": 0.12, "PBEsol": 0.12}, "parts_of_PBEsol's_shift_eV": {"initial_state": 0.12, "final_state": 0.0}, "Al 2p binding energy from the Fermi level, eV": {"r²SCAN": 72.19, "LAK": 72.23, "PBEsol": 72.49}}, {"atom": "C33", "place": "2.1 Å into the electrode from the electrode's outer plane at interface 2", "bonds_angstrom": {"Ti32": 2.025, "Ti39": 2.027, "Ti31": 2.045, "Ti34": 2.052, "Ti10": 2.077, "Ti50": 2.079}, "bader_charge": -2.35, "C 1s shift, eV": {"r²SCAN": 0.0, "LAK": 0.0, "PBEsol": -0.01}, "parts_of_PBEsol's_shift_eV": {"initial_state": -0.04, "final_state": 0.03}, "C 1s binding energy from the Fermi level, eV": {"r²SCAN": 281.98, "LAK": 282.0, "PBEsol": 282.33}}], "with_the_defect": [{"place": "4.1 Å into the electrode from the electrode's outer plane at interface 1", "atoms_with_a_hole": [{"atom": "C73", "which": "2.1 Å from the defect's centre", "place": "2.0 Å into the electrode from the electrode's outer plane at interface 1", "bonds_angstrom": {"Ti79": 2.003, "Ti72": 2.017, "Ti74": 2.027, "Ti71": 2.037, "Ti90": 2.173}, "bader_charge": -2.02, "C 1s shift, eV": {"r²SCAN": -0.37, "LAK": -0.44, "PBEsol": -0.36}, "parts_of_PBEsol's_shift_eV": {"initial_state": -0.21, "final_state": -0.15}, "C 1s binding energy from the Fermi level, eV": {"r²SCAN": 281.61, "LAK": 281.57, "PBEsol": 281.99}, "change_eV": {"r²SCAN": -0.4, "LAK": -0.46, "PBEsol": -0.38}, "parts_of_PBEsol's_change_eV": {"initial_state": -0.25, "final_state": -0.13}}, {"atom": "Al54", "which": "3.1 Å from the defect's centre", "place": "4.1 Å into the electrode from the electrode's outer plane at interface 2", "bonds_angstrom": {"Ti78": 2.805, "Ti31": 2.825, "Ti71": 2.851, "Ti39": 2.875, "Ti38": 2.889, "Ti37": 2.917, "Ti48": 2.937, "Ti46": 2.945, "Ti77": 2.945, "Ti79": 2.967, "Ti55": 2.969}, "bader_charge": -1.21, "Al 2p shift, eV": {"r²SCAN": -0.17, "LAK": -0.18, "PBEsol": -0.15}, "parts_of_PBEsol's_shift_eV": {"initial_state": -0.11, "final_state": -0.04}, "Al 2p binding energy from the Fermi level, eV": {"r²SCAN": 71.9, "LAK": 71.93, "PBEsol": 72.23}, "change_eV": {"r²SCAN": -0.29, "LAK": -0.3, "PBEsol": -0.27}, "parts_of_PBEsol's_change_eV": {"initial_state": -0.23, "final_state": -0.04}}, {"atom": "C33", "which": "2.0 Å from the defect's centre", "place": "2.2 Å into the electrode from the electrode's outer plane at interface 2", "bonds_angstrom": {"Ti32": 2.002, "Ti39": 2.007, "Ti34": 2.022, "Ti31": 2.035, "Ti10": 2.107}, "bader_charge": -2.05, "C 1s shift, eV": {"r²SCAN": -0.39, "LAK": -0.45, "PBEsol": -0.38}, "parts_of_PBEsol's_shift_eV": {"initial_state": -0.27, "final_state": -0.11}, "C 1s binding energy from the Fermi level, eV": {"r²SCAN": 281.59, "LAK": 281.55, "PBEsol": 281.96}, "change_eV": {"r²SCAN": -0.39, "LAK": -0.45, "PBEsol": -0.37}, "parts_of_PBEsol's_change_eV": {"initial_state": -0.23, "final_state": -0.14}}], "near_atoms_angstrom": {"C33": [0.09, 0.11, -2.02], "C73": [0.08, 0.12, 2.09], "Al56": [-2.75, 0.11, -0.02], "Al51": [0.05, -2.77, -0.06], "Ti72": [1.47, -1.34, 2.01], "Ti74": [-1.34, -1.32, 2.13], "Ti32": [1.48, -1.33, -2.03], "Ti79": [-1.35, 1.52, 1.99], "Ti39": [-1.33, 1.53, -2.02], "Ti34": [-1.33, -1.33, -2.2], "Ti71": [1.52, 1.55, 1.91], "Ti31": [1.55, 1.52, -1.98], "Al49": [3.01, 0.13, 0.0], "Al54": [0.13, 3.05, -0.08], "Ti52": [-2.72, -2.77, -0.04], "Ti44": [2.86, -2.88, 0.0], "Ti55": [-2.84, 2.95, -0.07]}, "PBEsol's initial-state changes of the near atoms' lines, with no hole, eV": {"C33 1s": -0.23, "C73 1s": -0.25, "Al56 2p": -0.1, "Al51 2p": -0.1, "Ti72 2p": 0.06, "Ti74 2p": 0.02, "Ti32 2p": -0.04, "Ti79 2p": -0.01, "Ti39 2p": -0.06, "Ti34 2p": -0.02, "Ti71 2p": 0.05, "Ti31 2p": -0.05, "Al49 2p": -0.2, "Al54 2p": -0.23, "Ti52 2p": -0.13, "Ti44 2p": -0.14, "Ti55 2p": -0.14}}], "agreement_of_the_functionals_on_the_changes": {"margin": 0.1, "all methods": {"on_each_atom's_sign": {"agree": 3, "disagree": 0}, "on_each_pair's_order": {"agree": 1, "disagree": 0, "too_close_to_tell": 2}}, "LAK against r²SCAN": {"on_each_atom's_sign": {"agree": 3, "disagree": 0}, "on_each_pair's_order": {"agree": 1, "disagree": 0, "too_close_to_tell": 2}, "mean_difference": -0.0433, "mean_absolute_difference_as_percent_of_the_mean_size": 12.0, "mean_absolute_difference_in_changes_between_atoms_as_percent_of_their_mean_size": null}, "PBEsol against r²SCAN": {"on_each_atom's_sign": {"agree": 3, "disagree": 0}, "on_each_pair's_order": {"agree": 1, "disagree": 0, "too_close_to_tell": 2}, "mean_difference": 0.02, "mean_absolute_difference_as_percent_of_the_mean_size": 5.6, "mean_absolute_difference_in_changes_between_atoms_as_percent_of_their_mean_size": null}}, "median minutes for one hole on 32 CPUs, with each functional starting from the last one's orbitals": {"PBEsol": 25.1, "r²SCAN": 13.4, "LAK": 15.8}, "run_times": ["single points of the ground state in VASP, in PBEsol, then r²SCAN, then LAK, 2 runs (275 to 276 atoms): 3,524 to 4,278 s each on 32 vCPUs (AMD EPYC, Intel Xeon).", "single points with a core hole in VASP, in PBEsol, then r²SCAN, then LAK, 8 runs (275 to 276 atoms): 2,118 to 5,839 s each on 32 vCPUs (AMD EPYC, Intel Xeon)."]}